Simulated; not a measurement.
{"formula": "CdZn3Te4", "space_group": "P-43m", "property": "effective masses", "method": {"name": "r²SCAN+rVV10 without spin–orbit coupling or phonons, as the bare bands' conductivity masses, averaged over each edge's carriers at 300 K", "program": "The DFT code and BoltzTraP2 26.3.1", "known_error": "In our tests against HSE06 with spin–orbit coupling, r²SCAN's mean masses were 8% off for the electrons of 12 semiconductors and 13% off for the holes of nine, which were mostly too light."}, "notes": ["The distance to the next band is the least at one k-point, among the states within 0.1 eV of the edge.", "Spin–orbit coupling on its heavy atoms can change the masses markedly.", "Spin–orbit coupling splits a degenerate valence top, and in our tests on nine cubic crystals made the holes' density-of-states mass 1.8 times lighter.", "The remaining notes are on the crystal's structure and ground state.", "The gap in r²SCAN+rVV10 is typically 20 to 30% too narrow, by our tests.", "With spin–orbit coupling a gap in r²SCAN+rVV10 is usually too narrow, so it needn't be nearer the real one than the gap without."], "values": {"electron_mass_mₑ": 0.12, "electron_density_of_states_mass_mₑ": 0.11, "effective_density_of_conduction_states_at_300_K_per_cm3": 9.7e+17, "conduction_bottom_at": "Γ", "distance_to_the_next_conduction_band_eV": 0.83, "hole_mass_mₑ": 0.54, "hole_density_of_states_mass_mₑ": 1.7, "effective_density_of_valence_states_at_300_K_per_cm3": 5.5e+19, "valence_top_at": "Γ", "distance_to_the_next_valence_band_eV": 0.0}, "structure": {"cell": {"a": 6.192}, "sites": [["Cd", "1a", 0, 0, 0], ["Zn", "3c", 0, 0.5, 0.5], ["Te", "4e", 0.2598, 0.2598, 0.2598]], "relaxed_in": "r²SCAN+rVV10", "starting_structure": "an ordered model of a disordered alloy, made by putting other elements into a structure from the Materials Project or the Crystallography Open Database and relaxing it with the learned potential PET-OMat"}, "ground_state": {"method": "r²SCAN+rVV10", "program": "dft", "energy_above_hull_meV_per_atom": 11, "magnetic_order": "none"}, "notes_on_the_results": {"notes": ["Three bands meet at the valence top."]}, "run_times": {"this_property": ["r²SCAN+rVV10 single point with band energies (8 atoms, 54 k-points, bands at 19 k-points): 9 s on 4 vCPUs (AMD EPYC).", "r²SCAN+rVV10 single point with band energies, 5 runs (8 atoms, 54 k-points): from 8 s (bands at 84 k-points) to 19 s (bands at 320 k-points) on 16 vCPUs (AMD EPYC), summing to 59 s.", "BoltzTraP2, band interpolation and Boltzmann transport (8 atoms, 4 bands, 464 irreducible k-points): 8 s on 4 vCPUs (Intel Xeon).", "Together these used 17 vCPU-minutes."]}}